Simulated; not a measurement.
{"formula": "Ba3ScB9O18", "space_group": "P6_3/m", "property": "point defect", "of": {"defect": "B vacancy", "site_is_one_of": [["B", "6h", 0.4947, 0.115, 0.25], ["B", "12i", 0.1691, 0.4447, 0.5787]]}, "method": {"name": "r²SCAN supercell at one k-point, searched from several starting structures in PBEsol, corrected for its size, and set against HSE06's band edges", "program": "VASP 6.6.1, with our DFT code for the band edges and the permittivity, and pydefect 0.10.1 for the correction", "known_error": "This sort of defect wasn't checked systematically, but donors' levels deeper than 0.1 eV were 0.4 eV from measured ones on average, and anion vacancies' 0.6 eV; formation energies were 0.5 eV off for Schottky and Frenkel pairs, nearly all in halides, and a like calculation of neutral oxygen vacancies was 0.8 eV off."}, "notes": ["Only the nearest neighbours are listed, so longer bonds may be left out.", "The remaining notes are on the crystal's structure and ground state.", "The gap in r²SCAN is typically 20 to 30% too narrow, by our tests."], "caution": "Some of these results are doubtful; see the notes after them.", "values": {"stable_charges": null, "transition_levels": null, "formation_energy_with_fermi_level_at_valence_band_top_eV": null, "formation_energy_with_fermi_level_in_mid_gap_eV": null}, "structure": {"cell": {"a": 7.165, "c": 16.418}, "sites": [["Ba", "2a", 0, 0, 0.25], ["Ba", "4f", "1/3", "2/3", 0.1268], ["Sc", "2b", 0, 0, 0], ["B", "6h", 0.4947, 0.115, 0.25], ["B", "12i", 0.1691, 0.4447, 0.5787], ["O", "6h", 0.0844, 0.4163, 0.25], ["O", "6h", 0.4564, 0.2894, 0.25], ["O", "12i", 0.012, 0.2413, 0.5781], ["O", "12i", 0.1199, 0.6116, 0.5785]], "relaxed_in": "r²SCAN", "starting_structure": "a calculated one from the Materials Project"}, "ground_state": {"method": "r²SCAN", "program": "our DFT code", "energy_above_hull_meV_per_atom": 1, "magnetic_order": "none"}, "notes_on_the_results": {"notes": ["By its imaginary polar vibration the perfect crystal would distort at 0 K, and these numbers are for the undistorted form.", "Charges from +1 to −3 were calculated, in a supercell of 186 atoms whose images lie 12.4 Å apart. There, at one mean-value k-point, away from Γ, VASP relaxed 34 defect structures with PBEsol, and then, with r²SCAN, the best at each charge that the defect held. A relaxation stops, often at its first step in the second functional, once it is predicted to gain under 4 meV more in the first or 8 meV in the second, and that gain is counted. One that runs out of steps may have up to 50 meV left. The size correction (after Kumagai and Oba) uses a static permittivity taken as 9 to 43 by axis. In our DFT code's perturbation theory with r²SCAN a polar vibration is imaginary, at 36i cm⁻¹, so the crystal has no static permittivity of its own, and that vibration is taken as real and very soft.", "The band edges are HSE06's, by our DFT code, 7.3 eV apart. Aligned by the mean electrostatic potential, HSE06's valence-band top lies 0.84 eV below r²SCAN's, and its conduction-band bottom 0.49 eV above r²SCAN's, whose gap is 6.00 eV with the supercell's settings. Unless it is said below, a deep level stays put while those edges move, so its depth changes by that edge's shift.", "The defect's levels aren't settled, since at a charge of −1 a run didn't finish or didn't settle.", "The study goes on without counting those runs of the defect, so none of the numbers below is settled. Started from the distortion around one of the defect's states, the perfect supercell falls by 0.20 eV in PBEsol, and each state's energy may hold a gain of that kind. As the Fermi level rises through the gap, the defect's charge goes from +1 to 0, then −1, then −2, then −3. (+1/0) lies 2.19 eV above the valence-band top and 5.14 eV below the conduction-band bottom. (0/−1) lies 2.38 eV above the valence-band top and 4.95 eV below the conduction-band bottom. (−1/−2) lies 2.78 eV above the valence-band top and 4.55 eV below the conduction-band bottom. (−2/−3) lies 4.58 eV above the valence-band top and 2.76 eV below the conduction-band bottom.", "At a charge of −3, one O atom nearby moves 1.0 Å, and then has 2 B at 1.37 to 1.52 Å, while one other O atom moves 1.0 Å. At a charge of −2, with one unpaired electron and 89% of the atoms' spin on one O, its 3 nearest O (at first 1.32 to 1.41 Å away) move about 0.4 Å outwards. At a charge of −1, one O atom nearby moves 1.1 Å away from the site, and then has 2 B at 1.38 to 1.50 Å, while one other O atom moves 0.7 Å towards the site, and two O have formed a bond of 1.49 Å. At a charge of 0, with one unpaired electron and 59% of the atoms' spin on one O, one O atom nearby moves 1.3 Å, into the empty site, and then has 1 O at 1.37 Å, while one other O atom moves 0.9 Å. At a charge of +1, one O atom nearby moves 1.5 Å, into the empty site, and then has 2 O at 1.46 Å.", "Formation energy, not settled: 1.70 eV with the Fermi level in mid-gap (1.68 eV at the valence-band top and −8.39 eV at the conduction-band bottom), under the conditions of growth that favour the defect most, with a chemical potential, counted from the element at 0 K, of −5.05 eV for B, in equilibrium with O₂ gas at 1000 K and 1 bar, solid BaB₄O₇ from the Materials Project, solid Ba₂Sc₂(B₂O₅)(BO₃)₂ from the Materials Project and solid Ba₃Sc(BO₃)₃ from the Materials Project. Under the conditions that favour it least, it costs 4.88 eV more. Where the energy is below zero, the defect would form until it had moved the Fermi level. These energies put the crystal 1 meV per atom above its competing phases of other formulas, which is within the functional's error, so it is taken as level with them, which narrows the chemical potentials' range or fixes them.", "At a charge of −1 the defect can capture an electron from the conduction-band bottom, which frees 4.55 eV. Its luminescence isn't settled, since its levels aren't, so these numbers are only for information. The atoms then rearrange, by 12.1 amu^½ Å in mass-weighted distance, and give 4.52 eV to phonons, so the emission peaks at 0.03 eV. Of that relaxation, 0.18 eV is the correction for the cell's size, mostly for the ions' polarisation beyond it. The motion and its forces are only those within the cell. An atom moves by 1.5 Å or more, so that distance is too long if a like site lies nearer. By the forces that set off that motion, the phonons' mean energy is 35 meV, and so the Huang–Rhys factor is 131. That makes the band 0.93 eV wide at half its height in the cold, and 1.22 eV at 300 K. The two states' parabolas cross 0.00 eV up, which is the classical barrier to capture without light. Any error in HSE06's gap passes into these energies.", "At a charge of −1 at least one starting structure didn't settle, or rearranged the whole cell, and is left out. It didn't settle on every site, so a lower one may have been missed. At a charge of −1 or above, the vacancy's holes can bond the anions around it in many ways. So further starting structures brought those anions together, or moved one towards the empty site. The most promising new structures, if any, were also relaxed in r²SCAN, and count where it finds them clearly lower. A still lower one isn't ruled out."]}, "run_times": {"this_property": ["Our DFT code, r²SCAN single point (62 atoms, 32 k-points): 20 s on 16 vCPUs (AMD EPYC).", "Our DFT code, HSE06 single point with band energies (62 atoms, 18 k-points, bands at 2 k-points): 4.0 min on 32 vCPUs (AMD EPYC).", "Our DFT code, r²SCAN single point with band energies (62 atoms, 32 k-points, bands at 4 k-points): 19 s on 16 vCPUs (AMD EPYC).", "Our DFT code, r²SCAN DFPT Γ-point phonons, permittivity and Born charges with their ground state (62 atoms, 32 k-points, further k-points of its own for the field's response): 5.8 min on 16 vCPUs (AMD EPYC).", "pydefect, finite-size charge corrections, 36 runs: 3 to 5 s each on 4 vCPUs, summing to 2.1 min.", "Its runs, timed or not, include those on the perfect crystal, and any on an element, but not those behind its hull of competing phases."]}}